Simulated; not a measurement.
{"formula": "InTaS2", "space_group": "P6_3/mmc", "property": "electric field gradients and quadrupole couplings", "method": {"name": "r²SCAN+rVV10", "program": "dft", "known_error": "In our tests on 74 crystals, 83 quadrupole couplings of various elements lay typically 10% from the measured ones, and within 25% four times in five, though small ones can be far off."}, "notes": ["The gradients are for atoms at rest. Vzz is the tensor's principal value of largest size. A coupling is the size of eQVzz/h, for the isotope's tabulated quadrupole moment Q (Stone, IAEA, INDC(NDS)-0833, 2021).", "Spin–orbit coupling is left out, which can move the gradients at and beside In and Ta. In our tests it moved some heavy elements' by next to nothing, and Bi's in Bi₂Se₃ by over half."], "caution": "Some of these results are doubtful; see the notes after them.", "values": {"sites": {"In": {"Vzz_1e21_V_per_m2": 11.3, "asymmetry": 0.0, "Vzz_axis": "along c", "isotope": "115In", "quadrupole_coupling_size_MHz": 210, "highest_NQR_line_MHz": 35.1}, "Ta": {"Vzz_1e21_V_per_m2": -8.45, "asymmetry": 0.0, "isotope": "181Ta", "quadrupole_coupling_size_MHz": 647, "highest_NQR_line_MHz": 139}, "S": {"Vzz_1e21_V_per_m2": -0.49, "asymmetry": 0.0, "isotope": "33S", "quadrupole_coupling_size_MHz": 0.825, "highest_NQR_line_MHz": 0.413}}}, "structure": {"cell": {"a": 3.32, "c": 16.821}, "sites": [["In", "2a", 0, 0, 0], ["Ta", "2b", 0, 0, 0.25], ["S", "4f", "1/3", "2/3", 0.1572]], "relaxed_in": "r²SCAN+rVV10", "starting_structure": "a calculated one from the Materials Project"}, "ground_state": {"method": "r²SCAN+rVV10", "program": "dft", "energy_above_hull_meV_per_atom": 41, "magnetic_order": "none"}, "notes_on_the_results": {"notes": ["By Löwdin's projections, In's p orbital along the axis of Vzz holds 0.33 electrons, and the two across it 0.51 each on average. These counts move charge from anions to cations, so they compare only between sites with like neighbours, and to about 0.03 electron. In our tests an imbalance of under 0.2 electron followed the gradient poorly.", "At Ta and S, a coarser mesh of k-points may change the gradient by up to a quarter, or by 0.04 × 10²¹ V/m² where it is small.", "The remaining notes are on the crystal's structure and ground state.", "The crystal lies 41 meV per atom above another structure of this formula, one from the Materials Project in space group P-6m2."]}, "run_times": {"this_property": ["r²SCAN+rVV10 single point with electric field gradients, 2 runs (8 atoms): 7 s (1,444 k-points) and 9 s (3,125 k-points) on 16 vCPUs (AMD EPYC).", "r²SCAN+rVV10 single point (8 atoms, 675 k-points): 14 s on 4 vCPUs (AMD EPYC).", "Together these used 5.2 vCPU-minutes."]}}